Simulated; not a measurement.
{"what": "Modifying a surface, as before an etch: OH replaced by F, on AlN(10-10), with one OH on each top Al and one H on each top N", "coverage": "6 exchanges in the cell, which is 6.5 per nm², or 1 for each (1×1) cell of the unreconstructed face", "series": "The coverage changes, through 1, 2, 4 and 6 in the cell.", "method": "Plane-wave PAW DFT in our DFT code, with a smooth cutoff centred on 570 eV, a Γ-centred 2×2 mesh, a dipole correction, and Gaussian smearing of 0.02 eV, extrapolated to zero. Slabs and gases were relaxed in r²SCAN+rVV10. RPBE, rev-vdW-DF2 and HSE06 are single points on the r²SCAN+rVV10 structures and lattice, and of those only rev-vdW-DF2 has dispersion. The cell keeps the untreated lattice, so a modified layer can be strained. Energies have no zero-point, thermal or spin–orbit terms, and none is a barrier. Each slab's energy had a search for lower electronic states, spin-polarised ones included (a lighter one in HSE06). Each gas is the lowest of a few shapes, in each functional's own lowest spin, which needn't be the measured ground state.", "starting_surface": "Al₄₈H₂₄N₄₈O₁₂, over 92.6 Å². The slab was cut from the bulk crystal, with 4 bilayers and the same ending on its back. That and the lowest 2 bilayers are held. The best arrangements from annealing with the learned potential PET-MAD-S were at most 0.01 eV lower in DFT.", "search": "Basin hopping with short anneals, on the learned potentials PET-MAD-XS and PET-MAD-S (1.6), which have no spin, tried 13,323 structures, with the added atoms on the surface, in its bonds and beneath it. The lowest structures from other starting surfaces and with other added elements were also tried here, first on a learned potential. The surface's own atoms could move, but none was added or lost beyond the exchange, which fixes only the net composition. A structure didn't count if a molecule had come off (but for a hydride that hydrogen bonds hold), if two like added atoms had bonded, if one lay among the held atoms, or if it stood over 6 Å above the starting top. DFT calculated 6 of them and relaxed 2, with PET-MAD-S choosing the optimiser's steps. The lowest in this cell needn't be the real surface's form, nor one that it can reach.", "known_errors": "This surface's values haven't been checked against measurements. On elemental metals, r²SCAN+rVV10 overbound 14 measured adatoms by a mean 12% of their bonds (0.41 eV), and RPBE erred by 5%. Against nine measured enthalpies of reactions among main-group gases, the bare electronic energies were off by a mean 2% (0.16 eV) in r²SCAN+rVV10, 8% in RPBE, 5% in rev-vdW-DF2 and 2% in HSE06. Against four of tungsten's fluorides, which also lack spin–orbit coupling, r²SCAN+rVV10 overbound by a mean 7% (0.9 eV). Removal energies haven't been checked against measurements, and aren't etch rates. They can jump by several eV between coverages, with how well the hole heals. Of about 1,600 whose remaining atoms another calculation also reached, a fifth were over 10% lower with the rest in its lowest known form. RPBE's removal energies can be far below the others'. In one test each on Si, TiN and HfO₂, relaxing the slabs in RPBE at its own volume raised them by 1, 5 and 19% (up to 0.65 eV), which closed under a fifth of that difference. A second search, twice as hard and from another seed, ended over 0.05 eV a cell above or below the first in 3 of 78 plain overlayers, and in 33 of 76 rebuilt layers. Those 33 differed by a median 3% of the mean reaction energy (0.04 eV), and four by over 10%. On the same structures and one k-point, VASP differed from our DFT code by a mean 0.7% in both 173 reaction energies (0.01 eV) and 100 removal energies (0.03 eV).", "lowest_structure_in_r²SCAN+rVV10": "The added atoms lie on the surface, and break none of its back bonds.", "reaction_energies_eV (negative is downhill)": [{"reaction": "OH(surface) + HF(g) → F(surface) + H₂O(g)", "mean_from_the_starting_surface": {"r²SCAN+rVV10": -0.46, "RPBE": -0.53, "rev-vdW-DF2": -0.43, "HSE06": -0.48}, "methods_on_its_sign": "they agree", "mean_from_4_to_6_in_the_cell": {"r²SCAN+rVV10": -0.47, "RPBE": -0.54, "rev-vdW-DF2": -0.44, "HSE06": -0.49}}, {"reaction": "OH(surface) + 1/2 F₂(g) → F(surface) + 1/2 O₂(g) + 1/2 H₂(g)", "mean_from_the_starting_surface": {"r²SCAN+rVV10": -0.79, "RPBE": -0.87, "rev-vdW-DF2": -0.72, "HSE06": -0.77}, "methods_on_its_sign": "they agree"}], "taking_off_an_atom": {"about": "The energy to take one atom of the surface into the gas, alone or with ligands from within 5 Å. PET-MAD-S ranked up to 12 unlike atoms that have enough within that reach, mostly with only their own and the nearest others, and DFT relaxed what the easiest of those left behind. That had no further search, so each value is an upper bound on its reaction's energy in this cell. A lone atom was taken from a modified site. Bonds and moves are net changes, since a like atom can drop into the hole. Only these products were tried.", "from_this_surface": [{"leaves_as": "AlF₃(g)", "its_unpaired_electrons_in_r²SCAN+rVV10": 0, "energy_eV": {"r²SCAN+rVV10": 7.87, "RPBE": 6.21, "rev-vdW-DF2": 7.23, "HSE06": 7.2}, "methods_on_the_sign": "they agree", "bonds_cut": {"Al–N": 3, "Al–F": 2}, "its_ligands": "It had 1 of its 3 ligands, and took 2 from other atoms.", "atoms_tried": 2, "largest_move_of_the_rest_Å": 0.58}]}, "the_modified_layer": {"about": "All in r²SCAN+rVV10, as means over each group. For the surface's own atoms, two numbers are the values before and after the modification. Bonds are judged by distance. A back bond joins two of the starting surface's atoms, other than H and terminal groups, and counts as broken once it's 25% longer or another atom has gone into it. ICOHP (more negative for a stronger covalent bond, and not a bond energy) and the bond order ICOBI come from our DFT code's own, still provisional projection, and compare only between bonds of the same elements. Bader's charges are left out where their basins are in doubt. Löwdin's depend on the projection, and show only trends.", "added_atoms": [{"atoms": "6 F, bonded to 1 Al", "height_over_those_Å": 1.55, "Bader_charge_e": -0.88, "Löwdin_charge_e": -0.53, "F–Al": {"length_Å": 1.663, "ICOHP_eV": -7.71, "ICOBI": 0.62}}], "lowest_and_highest_added_atom_over_the_starting_top_Å": [-0.62, -0.62], "mean_distance_to_the_nearest_like_added_atom_Å": {"F": 3.1}, "the_surface's_atoms": [{"atoms": "6 Al, bonded to 1 F of the added atoms", "rise_Å": -0.02, "Bader_charge_e": [2.52, 2.53], "change_of_Löwdin_charge_e": 0.07, "back_bonds_an_atom": {"before": 3.0, "kept": 3.0}, "kept_back_bonds": {"to": "N", "length_Å": [1.893, 1.889], "ICOHP_eV": [-5.43, -5.44], "ICOBI": [0.576, 0.575]}}], "broken_back_bonds_in_the_cell": 0}, "levels_eV": {"about": "The edges are the highest filled and lowest empty levels on the mesh, from the vacuum over the top face. The whole slab's are often states of its untreated back, so the upper half's take only levels with a third or more of their weight above about the starting slab's middle, and can jump by 1 eV or more as a level crosses that share. They are a thin slab's, which may be surface states, and aren't the bulk's ionisation energy or electron affinity.", "edges": {"r²SCAN+rVV10": {"before": {"whole_slab": [-6.93, -1.84], "upper_half": [-6.93, -1.84]}, "after": {"whole_slab": [-8.53, -3.38], "upper_half": [-8.53, -2.8]}}, "HSE06": {"before": {"whole_slab": [-7.52, -1.68], "upper_half": [-7.52, -1.68]}, "after": {"whole_slab": [-9.16, -3.25], "upper_half": [-9.16, -2.7]}}}, "rise_of_the_vacuum_level_over_the_held_atoms'_potential": {"r²SCAN+rVV10": 1.6, "RPBE": 1.54, "rev-vdW-DF2": 1.55, "HSE06": 1.64}}, "other_structures": {"others_that_r²SCAN+rVV10_relaxed_to_within_0.01_to_0.2_eV_a_cell": 0, "some_with_other_sites_or_bonds (which needn't be the next lowest)": [{"r²SCAN+rVV10_energy_above_this_one_eV_a_cell": 1.27, "added_atoms": "6 F bonded to 1 Al. Broken bonds of the surface's own: 2. New ones: 2."}]}, "structure": {"about": "Relaxed in r²SCAN+rVV10, in Cartesian Å, and without its 90 deepest atoms.", "cell": [[10.556, 0.0, 0.0], [-4.685, 8.773, 0.0], [0.0, 0.0, 33.0]], "added": ["F 5.97 5.30 14.70", "F 0.49 2.37 14.70", "F 0.89 8.22 14.70", "F -1.85 6.76 14.70", "F 3.23 3.84 14.70", "F 8.31 0.91 14.70"], "others": ["H 6.97 3.43 14.06", "H -0.85 4.89 14.06", "H 4.62 7.81 14.06", "H 1.49 0.50 14.06", "H 1.89 6.35 14.06", "H 4.23 1.96 14.06", "Al -2.13 7.29 13.15", "Al 0.60 8.75 13.15", "Al 5.69 5.83 13.15", "Al 0.21 2.90 13.15", "Al 2.95 4.36 13.15", "Al 8.03 1.44 13.15", "N -0.68 4.57 13.10", "N 4.40 1.65 13.10", "N 2.06 6.03 13.10", "N 1.66 0.18 13.10", "N 7.14 3.11 13.10", "N 4.79 7.49 13.10", "Al 8.20 4.40 12.25", "Al 5.47 2.94 12.25", "Al 10.55 0.02 12.25", "Al 0.39 5.87 12.25", "Al 2.73 1.48 12.25", "Al 3.12 7.33 12.25", "N 7.32 6.06 12.23", "N 9.66 1.67 12.23", "N -0.50 7.52 12.23", "N 6.92 0.21 12.23", "N 4.58 4.60 12.23", "N 1.84 3.13 12.23"]}, "run_times": ["r²SCAN+rVV10 relaxation of the starting surface in our DFT code, with other functionals' single points (132 atoms): 352 s on 16 vCPUs (AMD EPYC).", "r²SCAN+rVV10 relaxations of a gas in our DFT code, with other functionals' single points, 6 runs (2 to 4 atoms): 29 to 1,851 s each on 8 vCPUs (AMD EPYC).", "relaxations with the treatment undone, on the learned potential PET-MAD-S (1.6): 521 s on 16 vCPUs (Intel Xeon).", "HSE06 single points in our DFT code, from r²SCAN+rVV10's states, 2 runs (126 to 132 atoms): 560 to 659 s each on 32 vCPUs (AMD EPYC, AMD EPYC 9755).", "basin hopping on the learned potentials PET-MAD-XS and PET-MAD-S (1.6), 2 runs (126 atoms): 1,456 to 1,643 s each on 16 vCPUs (AMD EPYC).", "r²SCAN+rVV10 relaxations of a coverage's candidates in our DFT code, with other functionals' single points (126 atoms): 1,630 s on 16 vCPUs (Intel Xeon).", "relaxations with a learned potential, and not DFT, 2 runs (126 atoms): 1 s each on one shared H100.", "r²SCAN+rVV10 relaxations of the surfaces that products leave behind, in our DFT code, with other functionals' single points (122 atoms): 362 s on 16 vCPUs (AMD EPYC)."]}